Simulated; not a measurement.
{"formula": "LiAuThTe3", "space_group": "Cmcm", "property": "electric field gradients and quadrupole couplings", "method": {"name": "r²SCAN+rVV10", "program": "dft", "known_error": "These runs use's own PAW data, which differ from the ground state's."}, "notes": ["The gradients are for atoms at rest. Vzz is the tensor's principal value of largest size. A coupling is the size of eQVzz/h, for the isotope's tabulated quadrupole moment Q (Stone, IAEA, INDC(NDS)-0833, 2021). A site's number counts its element's sites in the structure's order.", "Spin–orbit coupling is left out, which can move the gradients at and beside Au, Th and Te. In our tests it moved some heavy elements' by next to nothing, and Bi's in Bi₂Se₃ by over half.", "We haven't compared a gradient at Th with measurement, so the known error doesn't cover it.", "The remaining notes are on the crystal's structure and ground state.", "Without spin–orbit coupling, a narrow gap in r²SCAN+rVV10 of a compound of Sb, Te, Hg or Tl can be too wide as well as too narrow."], "values": {"sites": {"Li": {"Vzz_1e21_V_per_m2": 0.091, "asymmetry": 0.23, "isotope": "7Li", "quadrupole_coupling_size_MHz": 0.088, "highest_NQR_line_MHz": 0.044}, "Au": {"Vzz_1e21_V_per_m2": 0.89, "asymmetry": 0.15, "Vzz_axis": "along b", "isotope": "197Au", "quadrupole_coupling_size_MHz": 11.8, "highest_NQR_line_MHz": 5.91}, "Th": {"Vzz_1e21_V_per_m2": 7.45, "asymmetry": 0.72, "isotope": "229Th", "quadrupole_coupling_size_MHz": 560, "highest_NQR_line_MHz": 155}, "Te1": {"Vzz_1e21_V_per_m2": -25.1, "asymmetry": 0.37}, "Te2": {"Vzz_1e21_V_per_m2": 29.5, "asymmetry": 0.1}}}, "structure": {"cell": {"a": 4.275, "b": 14.851, "c": 11.358}, "sites": [["Li", "4c", 0, 0.1697, 0.25], ["Au", "4c", 0, 0.5259, 0.25], ["Th", "4a", 0, 0, 0], ["Te", "4c", 0, 0.9058, 0.25], ["Te", "8f", 0, 0.3526, 0.565]], "relaxed_in": "r²SCAN+rVV10", "starting_structure": "a calculated one from the Open Quantum Materials Database"}, "ground_state": {"method": "r²SCAN+rVV10", "program": "dft", "energy_above_hull_meV_per_atom": 39, "magnetic_order": "none"}, "notes_on_the_results": {"notes": ["By Löwdin's projections in the DFT code, Au's d orbitals hold 9.71 electrons, and dxy + dx²−y² − (dxz + dyz)/2 − dz² is −0.01, with z along the axis of Vzz. These counts move charge from anions to cations, so they compare only between sites with like neighbours, and to about 0.03 electron. A positive imbalance makes Vzz more positive, but uneven p orbitals, which aren't counted, often outweigh it.", "The gradient at Au is less sure than the known error says. Those of linear gold(I) were 11 to 38% too small, and those of square-planar gold(III) up to 1.9 mm/s off, most of all where the measured one is near zero."]}, "run_times": {"this_property": ["r²SCAN+rVV10 single point with electric field gradients (12 atoms, 120 k-points): 16 s on 4 vCPUs (Intel Xeon).", "r²SCAN+rVV10 single point (12 atoms, 120 k-points): 51 s on 4 vCPUs (Intel Xeon).", "Together these used 4.5 vCPU-minutes."]}}